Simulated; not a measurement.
{"formula": "Rb2Pb(SeO4)2", "space_group": "R-3m", "property": "infrared spectrum", "method": {"name": "r²SCAN, from the harmonic vibrations at Γ and the Born charges", "program": "dft", "known_error": "In our tests of r²SCAN on 200 measured infrared and Raman lines of 41 crystals, half of the frequencies were within 1.6% and nine in ten within 7%, soft ones worst, but no intensity was compared with a measurement."}, "notes": ["By symmetry, the optical modes are 5A1g + 6Eg, seen in Raman spectra alone; 5A2u + 6Eu, seen in infrared spectra alone; and A1u + A2g, seen in neither.", "Only a few kinds of bond are examined in naming a mode's motion, so it may also stretch others.", "The lines are at their harmonic, transverse frequencies, and a negative one is imaginary. Stability away from Γ wasn't calculated. Intensities are areas, averaged over directions and for a mole of the formula as it's written. A relative one has the largest as 100, and is null where symmetry forbids the line. Brackets give the direction of the field that is absorbed. Only the main shares of the kinetic energy are given.", "The values leave out spin–orbit coupling.", "The remaining notes are on the crystal's structure and ground state.", "The gap in r²SCAN is typically 20 to 30% too narrow, by our tests.", "With spin–orbit coupling a gap in r²SCAN is usually too narrow, so it needn't be nearer the real one than the gap without."], "caution": "Some of these results are doubtful; see the notes after them.", "structure": {"cell": {"a": 5.783, "c": 21.987}, "sites": [["Rb", "6c", 0, 0, 0.1988], ["Pb", "3a", 0, 0, 0], ["Se", "6c", 0, 0, 0.3975], ["O", "6c", 0, 0, 0.3232], ["O", "18h", 0.1556, 0.8444, 0.5771]], "relaxed_in": "r²SCAN", "starting_structure": "a calculated one from the Materials Cloud three-dimensional crystals database, as copied in the data set Massive Atomic Diversity"}, "values": {"infrared_active_lines": 11, "strongest_line_cm-1": 824, "its_intensity_km_per_mol": 2679, "total_intensity_km_per_mol": 5287, "highest_polar_longitudinal_frequency_cm-1": 928, "lines": [{"frequency_cm-1": -21, "symmetry": "Eu (⊥ c)", "relative_intensity": 6, "raman_active": false, "kinetic_energy": "Pb 47%, O 41%"}, {"frequency_cm-1": 83, "symmetry": "Eu (⊥ c)", "relative_intensity": 0, "raman_active": false, "kinetic_energy": "Rb 60%, O 23%"}, {"frequency_cm-1": 85, "symmetry": "A2u (∥ c)", "relative_intensity": 2, "raman_active": false, "kinetic_energy": "Pb 65%, Se 21%"}, {"frequency_cm-1": 87, "symmetry": "Eg", "relative_intensity": null, "raman_active": true, "kinetic_energy": "Rb 54%, Se 24%, O 22%"}, {"frequency_cm-1": 95, "symmetry": "A1g", "relative_intensity": null, "raman_active": true, "kinetic_energy": "Rb 83%"}, {"frequency_cm-1": 101, "symmetry": "Eg", "relative_intensity": null, "raman_active": true, "kinetic_energy": "O 40%, Rb 39%, Se 21%"}, {"frequency_cm-1": 121, "symmetry": "Eu (⊥ c)", "relative_intensity": 17, "raman_active": false, "kinetic_energy": "O 68%"}, {"frequency_cm-1": 121, "symmetry": "A2u (∥ c)", "relative_intensity": 5, "raman_active": false, "kinetic_energy": "Rb 71%"}, {"frequency_cm-1": 133, "symmetry": "Eg", "relative_intensity": null, "raman_active": true, "kinetic_energy": "O 83%", "motion": "turns SeO₄ groups"}, {"frequency_cm-1": 134, "symmetry": "A1g", "relative_intensity": null, "raman_active": true, "kinetic_energy": "Se 51%, O 31%, Rb 17%", "motion": "shifts SeO₄ groups"}, {"frequency_cm-1": 138, "symmetry": "A2g", "relative_intensity": null, "raman_active": false, "kinetic_energy": "O 100%", "motion": "turns SeO₄ groups"}, {"frequency_cm-1": 138, "symmetry": "A1u", "relative_intensity": null, "raman_active": false, "kinetic_energy": "O 100%", "motion": "turns SeO₄ groups"}, {"frequency_cm-1": 322, "symmetry": "Eu (⊥ c)", "relative_intensity": 8, "raman_active": false, "kinetic_energy": "O 97%", "motion": "bends SeO₄ groups"}, {"frequency_cm-1": 331, "symmetry": "Eg", "relative_intensity": null, "raman_active": true, "kinetic_energy": "O 100%", "motion": "bends SeO₄ groups"}, {"frequency_cm-1": 385, "symmetry": "Eu (⊥ c)", "relative_intensity": 24, "raman_active": false, "kinetic_energy": "O 74%, Se 26%", "motion": "bends SeO₄ groups"}, {"frequency_cm-1": 402, "symmetry": "Eg", "relative_intensity": null, "raman_active": true, "kinetic_energy": "O 77%, Se 23%", "motion": "bends SeO₄ groups"}, {"frequency_cm-1": 408, "symmetry": "A2u (∥ c)", "relative_intensity": 14, "raman_active": false, "kinetic_energy": "O 78%, Se 21%", "motion": "bends SeO₄ groups"}, {"frequency_cm-1": 456, "symmetry": "A1g", "relative_intensity": null, "raman_active": true, "kinetic_energy": "O 85%, Se 15%", "motion": "bends SeO₄ groups"}, {"frequency_cm-1": 823, "symmetry": "A2u (∥ c)", "relative_intensity": 3, "raman_active": false, "kinetic_energy": "O 96%", "motion": "stretches Se–O"}, {"frequency_cm-1": 824, "symmetry": "Eu (⊥ c)", "relative_intensity": 100, "raman_active": false, "kinetic_energy": "O 78%, Se 22%", "motion": "stretches Se–O antisymmetrically"}, {"frequency_cm-1": 831, "symmetry": "Eg", "relative_intensity": null, "raman_active": true, "kinetic_energy": "O 78%, Se 22%", "motion": "stretches Se–O antisymmetrically"}, {"frequency_cm-1": 832, "symmetry": "A1g", "relative_intensity": null, "raman_active": true, "kinetic_energy": "O 98%", "motion": "stretches Se–O symmetrically"}, {"frequency_cm-1": 901, "symmetry": "A1g", "relative_intensity": null, "raman_active": true, "kinetic_energy": "O 81%, Se 19%", "motion": "stretches Se–O antisymmetrically"}, {"frequency_cm-1": 904, "symmetry": "A2u (∥ c)", "relative_intensity": 18, "raman_active": false, "kinetic_energy": "O 83%, Se 17%", "motion": "stretches Se–O antisymmetrically"}]}, "ground_state": {"method": "r²SCAN", "program": "dft", "energy_above_hull_meV_per_atom": 0, "magnetic_order": "none"}, "notes_on_the_results": {"notes": ["The Born charges, as means over directions and each element's atoms, are 1.35 for Rb, 3.17 for Pb, 3.37 for Se and −1.58 for O. A line's dipole needn't follow from the mean Born charges, since their principal values run from 2.36 to 3.87 for Se and from −2.57 to −1.10 for O.", "The lowest vibration at Γ, at 21i cm⁻¹, is too near zero to tell whether the crystal would distort."]}, "run_times": {"this_property": ["r²SCAN DFPT Γ-point phonons, permittivity and Born charges with their ground state (13 atoms, 50 k-points, further k-points of its own for the field's response): 21 s on 16 vCPUs (AMD EPYC)."]}}